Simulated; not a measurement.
{"formula": "Fe2Co3Ga", "space_group": "P-3m1", "property": "magnetic moments under pressure", "method": {"name": "r²SCAN, from cells of slightly less and more volume with the shape and atoms relaxed, at 0 K", "program": "dft", "known_error": "In our tests of r²SCAN on three strongly magnetic metals, the net moment's fall with pressure was within 12% of the measured one in two of them, but three times too small in YFe₂, and in 29 crystals whose d ln m/d ln V was 1 or more, another meta-GGA found no magnetic order in half, and typically differed by a factor of two in the rest."}, "notes": ["The remaining notes are on the crystal's structure and ground state.", "r²SCAN can give a metal moments that are too large, or that the real one lacks, and can choose the wrong order."], "values": {"log_moment_slope_with_log_volume": 0.34, "hydrostatic_bulk_modulus_GPa": 207}, "structure": {"cell": {"a": 4.011, "c": 9.839}, "sites": [["Fe", "1a", 0, 0, 0], ["Fe", "1b", 0, 0, 0.5], ["Fe", "2d", "1/3", "2/3", 0.169], ["Co", "2c", 0, 0, 0.2455], ["Co", "2d", "1/3", "2/3", 0.4168], ["Co", "2d", "1/3", "2/3", 0.9212], ["Ga", "2d", "1/3", "2/3", 0.6665]], "relaxed_in": "r²SCAN", "starting_structure": "a calculated one from the Alexandria database"}, "ground_state": {"method": "r²SCAN", "program": "dft", "energy_above_hull_meV_per_atom": 0, "magnetic_order": "ferromagnetic"}, "notes_on_the_results": {"notes": ["With 2% less and more volume (steps of 0.02 in ln V), and the shape and atoms relaxed, in the same magnetic order, the pressure changes by +4.35 and −3.94 GPa, which is a bulk modulus of 207 GPa. Each 1% of volume changes a by 0.33% and c by 0.34%.", "The integral of the spin density's size, which is 1.93 μB per atom, changes by −0.65% when squeezed and by +0.70% when stretched, so d ln m/d ln V is 0.34. The net moment changes by −0.014 and +0.020 μB per formula unit."]}, "run_times": {"this_property": ["r²SCAN relaxation in a fixed cell, 5 runs (12 atoms, 576 k-points, spin-polarised): from 25 s (1 step) to 31 s (2 steps) on 16 vCPUs (AMD EPYC), summing to 2.3 min."]}}